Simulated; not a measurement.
{"guest": "O", "face": "Ru(0001)", "about": "O on the face and between the atoms under it. That bears on whether it gathers at the face of a growing film of Ru, or is buried in it. The face was cut from the crystal with a = 2.71, c = 4.28 Å.", "coverage": "3 O atoms in the cell, or 5.2 on each nm². One goes under the face while the others stay on their sites.", "method": "Plane-wave PAW DFT in VASP 6.6.1, with its usual datasets at 450 eV. rev-vdW-DF2 made the structures, from the proposals of the learned potential PET-MAD. RPBE, BEEF-vdW and r²SCAN+rVV10 are single points on those, with all lengths scaled to each one's own lattice. The face is an ideal one, in a small cell with no other defect, and energies are electronic unless they say otherwise. The slab is Ru54, 10.6 Å thick with its lowest 18 atoms held, in a cell of 0.57 nm² by 24.2 Å. Its k-mesh is 3×3 for structures and 4×4 shifted for energies, which are extrapolated from a Gaussian smearing of 0.2 eV, and have a dipole correction. The slab's runs have no spin, and each state was tested for a magnet from one start in rev-vdW-DF2. Against rev-vdW-DF2's, lengths are +0.9% in RPBE, +0.8% in BEEF-vdW, -0.3% in r²SCAN+rVV10. A depth is measured from the surface that a ball of radius 4 Å traces as it rolls over the film's nuclei. An atom is on the face where that is negative, shallow down to 2.15 Å, and deep from there to 4.3 Å.", "search": "PET-MAD relaxed 64 layers on the lone atom's sites, and DFT 1 of them. The layer is the lowest whose atoms all stay apart and on the face. The atom that goes under is PET-MAD's most weakly bound, among those whose removal moves no other by over 0.9 Å, if there are any. PET-MAD relaxed 241 starts of that atom, on the face and under it, and found 35 minima that leave the other atoms on their sites. DFT relaxed the lowest few of each zone, and also started in up to three shallow holes where PET-MAD has no minimum. A zone's state is the lowest that ended there. Any structure in which whole planes of the film had slid was set aside, even if lower, since these values are for the unfaulted film. PET-MAD then tried 94 bands between near minima, and 48 pushes of the atom. A top is the highest saddle that DFT converged on the lowest route that was found between two states, and was followed down on both sides. A route may begin at any site on the face whose depth is less than −0.8 Å, since moves along the face are taken to be easier. A lower state or route may exist, and a hop this near the face needn't have the bulk's barrier. Last, as a test, each buried state with a film atom over 0.6 Å off its clean site was shaken at random, by about 0.08 Å an atom, and relaxed again. One such shake can miss an unstable state.", "known_errors": ["Our check against measurements, mostly quoted ones, had only lone atoms in pure metals, with no halogen and only two on a lattice site. It added the interstitials' zero-point energies. For the deepest H's energy against the enthalpy of solution in the bulk, in 14 cases (H), rev-vdW-DF2 was off by a mean 0.11 eV (24% of their mean size), and by 21% in the changes between them, which met our mark. The first figure is 42% in RPBE, 52% in BEEF-vdW and 23% in r²SCAN+rVV10. For the face's state against the deepest, beside the enthalpy of segregation, in 15 cases (C, S, Si and H), rev-vdW-DF2 was off by a mean 0.29 eV (23% of their mean size), and by 56% in the changes between them, which missed our mark. The first figure is 25% in RPBE, 25% in BEEF-vdW and 30% in r²SCAN+rVV10. Those on a lattice site were off by 0.70 eV (50%) and 0.75 eV (79%), against measurements that we had marked beforehand as weak.", "For the barriers against measured ones, most of which are of diffusion in the bulk and were set beside the inner hop's, in 15 cases (C, H, N and O), rev-vdW-DF2 was off by a mean 0.24 eV (18% of their mean size), and by 34% in the changes between them, which missed our mark. The first figure is 17% in RPBE, 19% in BEEF-vdW and 19% in r²SCAN+rVV10.", "In random samples, the differences between a case's states and tops moved by a mean 0.01 eV (1% of their mean size) and at most 0.10 eV, in 174 cases, with two more k-points each way in rev-vdW-DF2. Lone atoms' formation energies then moved by a mean 0.01 eV (1% of their mean size) and at most 0.14 eV, in 171 cases. The Bader charges' grid wasn't tested.", "Our DFT code, a second code with its own datasets, differed on the energies between states and tops by a mean 0.02 eV (1% of their mean size) and at most 0.14 eV, in 122 cases, and in r²SCAN+rVV10 by a mean 0.02 eV (1% of their mean size) and at most 0.15 eV, in 122 cases. It didn't repeat the formation energies.", "On lattice sites, a larger slab moved those differences in rev-vdW-DF2 by a mean 0.11 eV (13% of their mean size) and at most 0.53 eV, in 18 cases, and the formation energies by a mean 0.09 eV (5% of their mean size) and at most 0.59 eV, in 20 cases.", "Between the atoms, a larger slab moved those differences in rev-vdW-DF2 by a mean 0.08 eV (4% of their mean size) and at most 0.37 eV, in 9 cases, and the formation energies by a mean 0.05 eV (4% of their mean size) and at most 0.20 eV, in 9 cases.", "With three times the starts, on the same potential, 1 of 119 states and 1 of 15 tops were new or over 0.05 eV lower."], "states": {"on the face": {"mean_formation_energy_eV": {"from": "H2O less H2, in the gas", "rev-vdW-DF2": -0.44, "RPBE": -0.03, "BEEF-vdW": -0.24, "r²SCAN+rVV10": -0.44, "range": "0.41 eV, 143% of their mean size", "signs": "too near zero to tell"}, "in_rev-vdW-DF2": {"depth_Å": -1.58, "height_over_the_clean_face's_outermost_atoms_Å": 1.29, "nearest_neighbours_Å": {"Ru": [2.01, 2.01, 2.01]}, "nearest_other_guest_Å": 4.69, "bader_charge_e": -0.81, "largest_move_of_a_film_atom_Å": 0.03, "strain_energy_of_the_film_without_its_guests_on_the_structures_mesh_eV": 0.08, "wavenumbers_cm-1": "353 355 493", "it_and_its_neighbours_Å": "O 0.00 0.00 1.29; Ru -1.35 -0.78 0.03; Ru 1.35 -0.78 0.03; Ru 0.00 1.56 0.03; O 4.06 -2.35 1.29; O 0.00 -4.69 1.29"}}, "shallow": {"energy_over_that_on_the_face_eV": {"rev-vdW-DF2": 3.11, "RPBE": 3.22, "BEEF-vdW": 3.07, "r²SCAN+rVV10": 3.1, "range": "0.15 eV, 5% of their mean size", "signs": "agree"}, "in_rev-vdW-DF2": {"depth_Å": 1.57, "height_over_the_clean_face's_outermost_atoms_Å": -1.11, "nearest_neighbours_Å": {"Ru": [1.89, 1.95, 1.95, 1.97]}, "nearest_other_guest_Å": 3.29, "bader_charge_e": -0.88, "largest_move_of_a_film_atom_Å": 0.78, "strain_energy_of_the_film_without_its_guests_on_the_structures_mesh_eV": 2.64, "wavenumbers_cm-1": "534 553 709", "it_and_its_neighbours_Å": "O 0.00 0.00 -1.11; Ru 0.08 0.05 0.77; Ru 0.00 -1.68 -2.11; Ru -1.45 0.84 -2.11; Ru 1.47 0.85 -2.12; O 1.65 0.95 1.57; O -2.70 -1.56 1.27"}}, "deep": {"energy_over_that_on_the_face_eV": {"rev-vdW-DF2": 3.77, "RPBE": 3.81, "BEEF-vdW": 3.71, "r²SCAN+rVV10": 3.75, "range": "0.10 eV, 3% of their mean size", "signs": "agree"}, "in_rev-vdW-DF2": {"depth_Å": 3.41, "height_over_the_clean_face's_outermost_atoms_Å": -3.5, "nearest_neighbours_Å": {"Ru": [1.89, 1.92, 1.92, 1.92]}, "nearest_other_guest_Å": 4.92, "bader_charge_e": -0.92, "largest_move_of_a_film_atom_Å": 0.45, "strain_energy_of_the_film_without_its_guests_on_the_structures_mesh_eV": 2.47, "wavenumbers_cm-1": "604 606 721", "it_and_its_neighbours_Å": "O 0.00 0.00 -3.50; Ru 0.00 0.00 -1.61; Ru 0.00 1.74 -4.30; Ru 1.51 -0.87 -4.30; Ru -1.51 -0.87 -4.30; O 0.00 0.00 1.42; O 4.06 -2.35 1.32"}}}, "barriers": {"rates": "By transition-state theory for one atom, at kT/h over the highest in free energy of the top and the two states, with no tunnelling or count of equivalent paths. Only that atom vibrates, harmonically and as in rev-vdW-DF2, with modes under 50 cm⁻¹ raised to that. At a top it has the two modes across its own motion.", "°C": [200, 300, 400], "from the face to the shallow state": {"route": "PET-MAD's route has 2 saddles, of which DFT tried the highest 2.", "inward": {"barrier_eV": {"rev-vdW-DF2": 3.9, "RPBE": 3.96, "BEEF-vdW": 3.75, "r²SCAN+rVV10": 3.91, "range": "0.21 eV, 5% of their mean size"}, "rev-vdW-DF2_zero_point_change_to_the_top_eV": -0.01, "rev-vdW-DF2_prefactor_at_300_°C_per_s": "5.6e+12", "log10_rate_constant_per_s": {"rev-vdW-DF2": [-28.7, -21.4, -16.3], "RPBE": [-29.4, -22.0, -16.8], "BEEF-vdW": [-27.1, -20.1, -15.2], "r²SCAN+rVV10": [-28.8, -21.5, -16.4], "range": [2.3, 1.9, 1.6]}}, "outward": {"barrier_eV": {"rev-vdW-DF2": 0.79, "RPBE": 0.75, "BEEF-vdW": 0.68, "r²SCAN+rVV10": 0.81, "range": "0.13 eV, 17% of their mean size"}, "rev-vdW-DF2_zero_point_change_to_the_top_eV": -0.05, "rev-vdW-DF2_prefactor_at_300_°C_per_s": "1.0e+13", "log10_rate_constant_per_s": {"rev-vdW-DF2": [5.1, 6.5, 7.5], "RPBE": [5.5, 6.9, 7.8], "BEEF-vdW": [6.2, 7.5, 8.3], "r²SCAN+rVV10": [4.8, 6.3, 7.3], "range": [1.4, 1.2, 1.0]}}, "top_in_rev-vdW-DF2": {"depth_Å": 0.83, "height_over_the_clean_face's_outermost_atoms_Å": -0.66, "nearest_neighbours_Å": {"Ru": [1.93, 2.0, 2.03]}, "nearest_other_guest_Å": 2.63, "bader_charge_e": -0.9, "largest_move_of_a_film_atom_Å": 1.16, "strain_energy_of_the_film_without_its_guests_on_the_structures_mesh_eV": 2.95, "wavenumbers_cm-1": "443 607", "it_and_its_neighbours_Å": "O 0.00 0.00 -0.66; Ru 0.29 -0.99 0.97; Ru -1.39 0.37 -2.06; Ru 1.41 0.39 -2.06; O 1.55 0.57 1.39; O -2.77 -1.95 1.30"}, "minima_on_its_two_sides_in_rev-vdW-DF2": {"outer": {"is": "shallow", "depth_Å": 0.28, "eV_against_the_top_on_the_structures_mesh": -0.21}, "inner": {"is": "shallow", "depth_Å": 1.57, "eV_against_the_top_on_the_structures_mesh": -0.79}}}, "from the shallow state to the deep state": {"route": "PET-MAD's route has 3 saddles, of which DFT tried the highest 3. DFT tried the tops of 2 routes.", "inward": {"barrier_eV": {"rev-vdW-DF2": 2.13, "RPBE": 2.0, "BEEF-vdW": 2.02, "r²SCAN+rVV10": 2.22, "range": "0.22 eV, 11% of their mean size"}, "rev-vdW-DF2_zero_point_change_to_the_top_eV": -0.02, "rev-vdW-DF2_prefactor_at_300_°C_per_s": "7.9e+12", "log10_rate_constant_per_s": {"rev-vdW-DF2": [-9.6, -5.7, -2.9], "RPBE": [-8.2, -4.5, -1.8], "BEEF-vdW": [-8.5, -4.7, -2.1], "r²SCAN+rVV10": [-10.5, -6.4, -3.5], "range": [2.3, 1.9, 1.7]}}, "outward": {"barrier_eV": {"rev-vdW-DF2": 1.48, "RPBE": 1.4, "BEEF-vdW": 1.38, "r²SCAN+rVV10": 1.56, "range": "0.18 eV, 12% of their mean size"}, "rev-vdW-DF2_zero_point_change_to_the_top_eV": -0.03, "rev-vdW-DF2_prefactor_at_300_°C_per_s": "8.7e+12", "log10_rate_constant_per_s": {"rev-vdW-DF2": [-2.5, 0.2, 2.1], "RPBE": [-1.7, 0.9, 2.7], "BEEF-vdW": [-1.5, 1.1, 2.9], "r²SCAN+rVV10": [-3.4, -0.5, 1.5], "range": [1.9, 1.6, 1.4]}}, "top_in_rev-vdW-DF2": {"depth_Å": 1.99, "height_over_the_clean_face's_outermost_atoms_Å": -2.03, "nearest_neighbours_Å": {"Ru": [1.86, 1.88, 1.88, 2.13, 2.25]}, "nearest_other_guest_Å": 3.61, "bader_charge_e": -0.92, "largest_move_of_a_film_atom_Å": 0.35, "strain_energy_of_the_film_without_its_guests_on_the_structures_mesh_eV": 3.26, "wavenumbers_cm-1": "702 734", "it_and_its_neighbours_Å": "O 0.00 0.00 -2.03; Ru -1.60 0.92 -2.23; Ru 1.66 0.88 -1.92; Ru 0.07 -1.88 -1.92; Ru 0.14 -0.08 0.09; Ru -0.01 0.00 -4.28; O -1.21 0.70 1.30; O 2.82 -1.63 1.32"}, "minima_on_its_two_sides_in_rev-vdW-DF2": {"outer": {"is": "shallow", "depth_Å": 1.57, "eV_against_the_top_on_the_structures_mesh": -2.1}, "inner": {"is": "deep", "depth_Å": 2.7, "eV_against_the_top_on_the_structures_mesh": -1.41}}}}, "run_times": ["rev-vdW-DF2 single points on a crystal at several volumes in VASP (2 atoms): 370 s on 16 vCPUs (AMD EPYC).", "RPBE single points on a crystal at several volumes in VASP (2 atoms): 45 s on 16 vCPUs (AMD EPYC).", "BEEF-vdW single points on a crystal at several volumes in VASP (2 atoms): 384 s on 16 vCPUs (AMD EPYC).", "r²SCAN+rVV10 single points on a crystal at several volumes in VASP (2 atoms): 132 s on 16 vCPUs (AMD EPYC).", "a search with the learned potential PET-MAD, 9 runs (54 to 57 atoms): 14 to 3,622 s each on 16 vCPUs (AMD EPYC, Intel Xeon).", "rev-vdW-DF2 relaxation of a slab in VASP, with the learned potential PET-MAD choosing the steps, 16 runs (54 to 57 atoms): 537 to 5,199 s each on 16 vCPUs (AMD EPYC, Intel Xeon).", "rev-vdW-DF2 single point on a slab in VASP, with Bader's charges by critic2, 9 runs (54 to 57 atoms): 627 to 1,040 s each on 16 vCPUs (AMD EPYC).", "RPBE, BEEF-vdW and r²SCAN+rVV10 single points on a slab in VASP, 6 runs (54 to 57 atoms): 3,341 to 5,534 s each on 16 vCPUs (AMD EPYC, Intel Xeon).", "rev-vdW-DF2 test for spin in VASP (54 atoms): 2,623 s on 16 vCPUs (AMD EPYC).", "rev-vdW-DF2 test for spin, force constants of a guest, and single point without it in VASP, 6 runs (57 atoms): 2,288 to 4,897 s each on 16 vCPUs (AMD EPYC, Intel Xeon).", "rev-vdW-DF2 search for a saddle in VASP, with the learned potential PET-MAD choosing the steps, 6 runs (57 atoms): 1,346 to 2,994 s each on 16 vCPUs (AMD EPYC, Intel Xeon).", "rev-vdW-DF2 relaxations from a saddle's two sides in VASP, with the learned potential PET-MAD choosing the steps, 2 runs (57 atoms): 2,581 to 3,349 s each on 16 vCPUs (AMD EPYC, Intel Xeon).", "rev-vdW-DF2 relaxation of a molecule, and its single points in four functionals, in VASP, 2 runs (2 to 3 atoms): 132 to 209 s each on 16 vCPUs (AMD EPYC)."]}